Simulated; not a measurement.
{"formula": "VMoNi4", "space_group": "C2/m", "property": "optical response and colour of a metal", "method": {"name": "r²SCAN", "program": "dft", "known_error": "In our tests on 21 metals, its reflectance near 633 nm missed the measured one by 4 percentage points in the median, but by 19 to 28 in copper, TiN and AuAl₂, and in an earlier test by 38 in VN."}, "notes": ["The spectrum is that of independent particles, without local fields or spin–orbit coupling. The free electrons' damping isn't calculated, but taken as 0.1 eV. The transitions between bands are smeared by 0.1 eV, and their lifetimes, which would smooth peaks and dips, are left out.", "A reflectance is a flat surface's at normal incidence, and the colour is that of its mirror reflection in daylight. They and ε are means over polarisations. The film is free-standing and has that mean ε, and the sunlight is AM1.5G. The sphere is far smaller than the wavelength, and a value for a range is a mean over photon energy. The dip is the lowest clear local minimum from 390 to 750 nm, and its place is only rough.", "The lowest plasmon is taken as the first energy at which ε₁ rises through zero with an ε₂ under 2, or under 5 if that zero is sharp. The strongest peak of energy loss can lie far higher. Over 8 eV ε₁ often grazes zero, so the plasmon can be many eV wide, and another zero could have counted. Its energy hasn't been tested against measurement."], "values": {"unscreened_plasma_energy_of_free_electrons_eV": 5.04, "least_unscreened_plasma_energy_over_polarisations_eV": 3.46, "polarisation_of_plasmon_and_onset": "in the direction in which the crystal conducts best", "lowest_plasmon_eV": 13.25, "interband_onset_eV": null, "reflectance_percent": {"450 nm": 66, "550 nm": 63, "633 nm": 60, "650 nm": 60}, "permittivity_at_633_nm": {"ε1": 7.3, "ε2": 34}, "dip_in_reflectance": {"wavelength_nm": 660, "reflectance_percent": 60}, "interband_ε2": {"0.5 eV": 48, "0.75 eV": 41, "1 eV": 38, "1.25 eV": 41, "1.5 eV": 39, "2 eV": 35, "3 eV": 24, "5 eV": 8.4}, "colour_CIELAB": {"L*": 83, "a*": -1, "b*": -3, "C*": 3}, "sunlight_absorbed_by_an_opaque_piece_percent": 35, "daylight_through_a_10_nm_film_percent": 10, "width_of_hyperbolic_range_eV": 0.0, "absorption_of_a_small_sphere_in_water_um2_per_um3": {"400 to 700 nm": 8.0, "700 to 1350 nm": 3.4}, "mean_interband_ε2_from_800_to_2500_nm": 41}, "structure": {"cell": {"a": 7.995, "b": 3.605, "c": 5.076, "beta": 108.6}, "sites": [["V", "2a", 0, 0, 0], ["Mo", "2c", 0, 0, 0.5], ["Ni", "4i", 0.3297, 0, 0.1625], ["Ni", "4i", 0.3321, 0, 0.6688]], "relaxed_in": "r²SCAN", "starting_structure": "a calculated one from the Alexandria database"}, "ground_state": {"method": "r²SCAN", "program": "dft", "energy_above_hull_meV_per_atom": 21, "magnetic_order": "none"}, "notes_on_the_results": {"notes": ["The free electrons' plasma energy is 5.04 eV (6.0 along c, 5.3 along b and 3.5 perpendicular to the bc plane). The plasmon is given for light polarised in the direction in which the crystal conducts best. With the transitions between bands, the lowest plasmon lies at 13.25 eV, where that polarisation's ε₁ rises through zero and ε₂, with the free electrons' part, is 1.4.", "For light polarised in the direction in which the crystal conducts best, the ε₂ of the transitions between bands is already over 1 at 0.3 eV, the lowest energy that is looked at, so no onset is given. A clear window, in which it stays under 1 just above the plasmon, is looked for only where the plasmon lies under 5 eV.", "At 633 nm, by axis, ε is −2.1 + 30i along c, 8.3 + 35i along b and 16 + 38i perpendicular to the bc plane.", "The absorption of a small sphere of it in water has no strong, clear peak between 0.5 and 5 eV, but rises to 52 μm² per μm³ by 5 eV. The sphere's plasmon needs ε₁ near −3.5 and a small ε₂.", "From 0.53 eV to 2.45 eV, ε₁ is negative for one polarisation and positive for another. But to count as hyperbolic it has to be larger in size than ε₂ in both, and no such range is 0.05 eV wide. Within that stretch it comes nearest at 0.68 eV, where ε is −62 + 68i along c and 21 + 23i perpendicular to the bc plane."]}, "run_times": {"this_property": ["r²SCAN single point with independent-particle optics (6 atoms, 972 k-points, 105 bands, k·p interpolation between the k-points): 2.8 min on 4 vCPUs (AMD EPYC)."]}}